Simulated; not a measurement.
{"formula": "NdPt2B", "space_group": "P6_222", "property": "electric field gradients and quadrupole couplings", "method": {"name": "r²SCAN", "program": "our DFT code", "known_error": "These runs use's own PAW data, which differ from the ground state's."}, "notes": ["The gradients are for atoms at rest. Vzz is the tensor's principal value of largest size. A coupling is the size of eQVzz/h, for the isotope's tabulated quadrupole moment Q (Stone, IAEA, INDC(NDS)-0833, 2021).", "Spin–orbit coupling is left out, which can move the gradients at and beside Pt. In our tests it moved some heavy elements' by next to nothing, and Bi's in Bi₂Se₃ by over half.", "We haven't compared a gradient at Pt with measurement, so the known error doesn't cover it.", "In our tests on five metals of lanthanides with 4f in the core, each relaxed in both codes, our DFT code's and VASP's gradients at atoms other than the lanthanide and Pt differed by up to a quarter, and small ones and their asymmetries by more.", "Any hyperfine field from the 4f moments of Nd is left out.", "The remaining notes are on the crystal's structure and ground state.", "Nd is calculated as trivalent, with its 4f electrons held in the core, so their moment and levels are left out. Its PAW file is pslibrary's, regenerated with an added f projector that was set by agreement with VASP.", "The ground state's values with spin–orbit coupling are our DFT code's without it, plus the changes that VASP finds in r²SCAN, since our DFT code can't add it with our PAW files that hold 4f electrons in the core."], "caution": "Some of these results are doubtful; see the notes after them.", "structure": {"cell": {"a": 5.448, "c": 8.009}, "sites": [["Nd", "3c", 0.5, 0, 0], ["Pt", "6i", 0.154, 0.308, 0], ["B", "3d", 0.5, 0, 0.5]], "relaxed_in": "r²SCAN", "starting_structure": "a measured one from the Crystallography Open Database"}, "values": {"sites": {"Nd": {"Vzz_1e21_V_per_m2": null}, "Pt": {"Vzz_1e21_V_per_m2": 21.5, "asymmetry": 0.55, "Vzz_axis": "at 87° to its shortest bond (to B)"}, "B": {"Vzz_1e21_V_per_m2": 0.89, "asymmetry": 0.48, "isotope": "11B", "quadrupole_coupling_size_MHz": 0.878, "highest_NQR_line_MHz": 0.456}}}, "ground_state": {"method": "r²SCAN", "program": "our DFT code", "energy_above_hull_meV_per_atom": 0, "magnetic_order_without_4f_moments": "none"}, "notes_on_the_results": {"notes": ["In 10²¹ V/m², Vzz comes out as +7.16 (asymmetry 0.57) at Nd. That isn't given as a value, since the 4f electrons are frozen as a round shell, which leaves out their own gradient.", "By Löwdin's projections in our DFT code, Pt's d orbitals hold 8.89 electrons, and dxy + dx²−y² − (dxz + dyz)/2 − dz² is −0.19, with z along the axis of Vzz. These counts move charge from anions to cations, so they compare only between sites with like neighbours, and to about 0.03 electron. A positive imbalance makes Vzz more positive, but uneven p orbitals, which aren't counted, often outweigh it.", "The gradient at Pt is what is left of large parts that cancel.", "At B, a coarser mesh of k-points may change the gradient by up to a quarter, or by 0.04 × 10²¹ V/m² where it is small."]}, "run_times": {"this_property": ["Our DFT code, r²SCAN single point with electric field gradients (12 atoms, 1,152 k-points): 1.8 min on 4 vCPUs (Intel Xeon).", "Our DFT code, r²SCAN single point with electric field gradients on a coarser k-mesh as a check (12 atoms, 486 k-points): 34 s on 4 vCPUs (Intel Xeon).", "Our DFT code, r²SCAN single point (12 atoms, 486 k-points): 39 s on 4 vCPUs (AMD EPYC).", "Together these used 12 vCPU-minutes."]}}